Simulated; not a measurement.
{"formula": "C6H14N4S2", "space_group": "P-1", "property": "electric field gradients and quadrupole couplings", "method": {"name": "r²SCAN+rVV10", "program": "dft", "known_error": "In our tests on 74 crystals, 83 quadrupole couplings of various elements lay typically 10% from the measured ones, and within 25% four times in five, though small ones can be far off."}, "notes": ["The gradients are for atoms at rest. Vzz is the tensor's principal value of largest size. A coupling is the size of eQVzz/h, for the isotope's tabulated quadrupole moment Q (Stone, IAEA, INDC(NDS)-0833, 2021). A site's number counts its element's sites in the structure's order.", "Our tests had no ²H, and no ¹⁴N in a molecule. Where water or a CH₃, NH₃ or NH₄ group turns, a measured coupling is an average, and can be far smaller.", "The remaining notes are on the crystal's structure and ground state.", "In a crystal of molecules, the gap in r²SCAN+rVV10 was typically 35 to 45% narrower than by G₀W₀ in our tests."], "caution": "Some of these results are doubtful; see the notes after them.", "structure": {"cell": {"a": 6.645, "b": 9.054, "c": 9.548, "alpha": 68.32, "beta": 81.65, "gamma": 76.28}, "sites": [["C", "2i", 0.1298, 0.2677, 0.3268], ["C", "2i", 0.1684, 0.2651, 0.1676], ["C", "2i", 0.2071, 0.6731, 0.2203], ["C", "2i", 0.2187, 0.1008, 0.0044], ["C", "2i", 0.2256, 0.5555, 0.697], ["C", "2i", 0.3342, 0.0401, 0.6673], ["H", "2i", 0.0107, 0.0806, 0.1969], ["H", "2i", 0.0596, 0.3581, 0.0896], ["H", "2i", 0.0976, 0.7206, 0.5024], ["H", "2i", 0.1044, 0.187, 0.9277], ["H", "2i", 0.1547, 0.8061, 0.6202], ["H", "2i", 0.1595, 0.4575, 0.6943], ["H", "2i", 0.1877, 0.3685, 0.3316], ["H", "2i", 0.2131, 0.1558, 0.4057], ["H", "2i", 0.2268, 0.9783, 0.0069], ["H", "2i", 0.2395, 0.5456, 0.8124], ["H", "2i", 0.2618, 0.0148, 0.2323], ["H", "2i", 0.3244, 0.2866, 0.1258], ["H", "2i", 0.3699, 0.1342, 0.969], ["H", "2i", 0.3791, 0.5515, 0.6385], ["N", "2i", 0.0922, 0.7129, 0.6157], ["N", "2i", 0.1255, 0.6946, 0.3311], ["N", "2i", 0.1585, 0.1061, 0.1586], ["N", "2i", 0.2219, 0.9507, 0.6853], ["S", "2i", 0.3136, 0.6432, 0.0656], ["S", "2i", 0.4857, 0.1658, 0.6419]], "relaxed_in": "r²SCAN+rVV10", "starting_structure": "a measured one from the Crystallography Open Database"}, "values": {"sites": {"C1": {"Vzz_1e21_V_per_m2": 3.46, "asymmetry": 0.41}, "C2": {"Vzz_1e21_V_per_m2": 3.6, "asymmetry": 0.31}, "C3": {"Vzz_1e21_V_per_m2": -3.31, "asymmetry": 0.01}, "C4": {"Vzz_1e21_V_per_m2": 4.08, "asymmetry": 0.02}, "C5": {"Vzz_1e21_V_per_m2": 3.84, "asymmetry": 0.07}, "C6": {"Vzz_1e21_V_per_m2": -3.54, "asymmetry": 0.07}, "H1": {"Vzz_1e21_V_per_m2": 2.31, "asymmetry": 0.06, "isotope": "2H", "quadrupole_coupling_size_MHz": 0.16, "highest_NQR_line_MHz": 0.122}, "H2": {"Vzz_1e21_V_per_m2": 2.68, "asymmetry": 0.06, "isotope": "2H", "quadrupole_coupling_size_MHz": 0.185, "highest_NQR_line_MHz": 0.142}, "H3": {"Vzz_1e21_V_per_m2": 1.98, "asymmetry": 0.06, "isotope": "2H", "quadrupole_coupling_size_MHz": 0.137, "highest_NQR_line_MHz": 0.104}, "H4": {"Vzz_1e21_V_per_m2": 2.75, "asymmetry": 0.06, "isotope": "2H", "quadrupole_coupling_size_MHz": 0.19, "highest_NQR_line_MHz": 0.145}, "H5": {"Vzz_1e21_V_per_m2": 2.39, "asymmetry": 0.06, "isotope": "2H", "quadrupole_coupling_size_MHz": 0.165, "highest_NQR_line_MHz": 0.127}, "H6": {"Vzz_1e21_V_per_m2": 2.68, "asymmetry": 0.08, "isotope": "2H", "quadrupole_coupling_size_MHz": 0.185, "highest_NQR_line_MHz": 0.143}, "H7": {"Vzz_1e21_V_per_m2": 2.66, "asymmetry": 0.08, "isotope": "2H", "quadrupole_coupling_size_MHz": 0.184, "highest_NQR_line_MHz": 0.142}, "H8": {"Vzz_1e21_V_per_m2": 2.62, "asymmetry": 0.06, "isotope": "2H", "quadrupole_coupling_size_MHz": 0.181, "highest_NQR_line_MHz": 0.139}, "H9": {"Vzz_1e21_V_per_m2": 2.67, "asymmetry": 0.07, "isotope": "2H", "quadrupole_coupling_size_MHz": 0.184, "highest_NQR_line_MHz": 0.142}, "H10": {"Vzz_1e21_V_per_m2": 2.76, "asymmetry": 0.07, "isotope": "2H", "quadrupole_coupling_size_MHz": 0.19, "highest_NQR_line_MHz": 0.146}, "H11": {"Vzz_1e21_V_per_m2": 2.43, "asymmetry": 0.04, "isotope": "2H", "quadrupole_coupling_size_MHz": 0.168, "highest_NQR_line_MHz": 0.128}, "H12": {"Vzz_1e21_V_per_m2": 2.62, "asymmetry": 0.07, "isotope": "2H", "quadrupole_coupling_size_MHz": 0.181, "highest_NQR_line_MHz": 0.139}, "H13": {"Vzz_1e21_V_per_m2": 2.71, "asymmetry": 0.08, "isotope": "2H", "quadrupole_coupling_size_MHz": 0.187, "highest_NQR_line_MHz": 0.144}, "H14": {"Vzz_1e21_V_per_m2": 2.76, "asymmetry": 0.08, "isotope": "2H", "quadrupole_coupling_size_MHz": 0.191, "highest_NQR_line_MHz": 0.147}, "N1": {"Vzz_1e21_V_per_m2": 3.27, "asymmetry": 0.96, "Vzz_axis": "at 87° to the line to its nearest atom, an H", "isotope": "14N", "quadrupole_coupling_size_MHz": 1.62, "highest_NQR_line_MHz": 1.6}, "N2": {"Vzz_1e21_V_per_m2": -4.1, "asymmetry": 0.02, "Vzz_axis": "towards a neighbouring C", "isotope": "14N", "quadrupole_coupling_size_MHz": 2.03, "highest_NQR_line_MHz": 1.53}, "N3": {"Vzz_1e21_V_per_m2": -2.46, "asymmetry": 0.97, "Vzz_axis": "at 32° to the line to its nearest atom, an H", "isotope": "14N", "quadrupole_coupling_size_MHz": 1.22, "highest_NQR_line_MHz": 1.21}, "N4": {"Vzz_1e21_V_per_m2": -3.62, "asymmetry": 0.16, "Vzz_axis": "towards a neighbouring C", "isotope": "14N", "quadrupole_coupling_size_MHz": 1.79, "highest_NQR_line_MHz": 1.42}, "S1": {"Vzz_1e21_V_per_m2": 21.4, "asymmetry": 0.04, "isotope": "33S", "quadrupole_coupling_size_MHz": 35.9, "highest_NQR_line_MHz": 18.0}, "S2": {"Vzz_1e21_V_per_m2": 20.9, "asymmetry": 0.08, "isotope": "33S", "quadrupole_coupling_size_MHz": 35.0, "highest_NQR_line_MHz": 17.5}}}, "ground_state": {"method": "r²SCAN+rVV10", "program": "dft", "energy_above_hull_meV_per_atom": 154, "magnetic_order": "none"}, "notes_on_the_results": {"notes": ["By Löwdin's projections, N1's p orbital along the axis of Vzz holds 1.20 electrons, and the two across it 1.38 each on average; N2's p orbital along the axis of Vzz holds 1.44 electrons, and the two across it 1.24 each on average; N4's p orbital along the axis of Vzz holds 1.42 electrons, and the two across it 1.26 each on average. These counts move charge from anions to cations, so they compare only between sites with like neighbours, and to about 0.03 electron. In our tests an imbalance of under 0.2 electron followed the gradient poorly.", "Where the asymmetry is near 1, Vzz's sign and axis say little."]}, "run_times": {"this_property": ["r²SCAN+rVV10 single point with electric field gradients (52 atoms, 80 k-points): 19 s on 16 vCPUs (AMD EPYC).", "r²SCAN+rVV10 single point (52 atoms, 80 k-points): 20 s on 16 vCPUs (AMD EPYC).", "Together these used 10 vCPU-minutes."]}}